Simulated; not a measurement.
{"formula": "C13H14O5", "space_group": "P2_1", "property": "effective masses", "method": {"name": "r²SCAN+rVV10 without spin–orbit coupling or phonons, as the bare bands' conductivity masses, averaged over each edge's carriers at 300 K", "program": "The DFT code and BoltzTraP2 26.3.1"}, "notes": ["A carrier's mass is the harmonic mean over directions.", "The distance to the next band is the least at one k-point, among the states within 0.1 eV of the edge.", "A density-of-states mass gives the effective density of states at 300 K, and can lie under the conductivity mass where a band isn't parabolic.", "Values are capped at 50 mₑ. A heavier mass is only rough, and the interpolation's noise can make it far too light.", "Coordinates of k are in the reciprocal axes of the conventional cell.", "The remaining notes are on the crystal's structure and ground state.", "In a crystal of molecules, the gap in r²SCAN+rVV10 was typically 35 to 45% narrower than by G₀W₀ in our tests."], "caution": "Some of these results are doubtful; see the notes after them.", "values": {"electron_mass_mₑ": 7.4, "electron_masses_by_direction_mₑ": {"along b": 3.1, "along a": 12, "normal to the ab plane": "over 50"}, "electron_density_of_states_mass_mₑ": 6.4, "effective_density_of_conduction_states_at_300_K_per_cm3": 4e+20, "conduction_bottom_at": "zone-boundary point k = (0, 0, 0.5)", "distance_to_the_next_conduction_band_eV": 0.12, "hole_mass_mₑ": 11, "hole_masses_by_direction_mₑ": {"along a": 5.2, "along b": 14, "normal to the ab plane": "over 50"}, "hole_density_of_states_mass_mₑ": 9.7, "effective_density_of_valence_states_at_300_K_per_cm3": 7.6e+20, "valence_top_at": "zone-boundary point k = (0.5, 0, −0.5)", "distance_to_the_next_valence_band_eV": 0.0}, "structure": {"cell": {"a": 6.155, "b": 7.005, "c": 12.614, "beta": 95.65}, "sites": [["C", "2a", 0.0079, -0.0226, 0.4447], ["C", "2a", 0.0384, 0.5929, 0.6445], ["C", "2a", 0.0784, 0.3265, 0.2218], ["C", "2a", 0.1258, 0.2023, 0.3175], ["C", "2a", 0.1373, 0.6064, 0.1458], ["C", "2a", 0.2188, 0.9716, 0.4952], ["C", "2a", 0.2381, 0.8051, 0.1605], ["C", "2a", 0.2741, 0.4586, 0.092], ["C", "2a", 0.3379, 0.1944, 0.3676], ["C", "2a", 0.3844, 0.0789, 0.4564], ["C", "2a", 0.408, 0.1862, 0.74], ["C", "2a", 0.4871, 0.7988, 0.1648], ["C", "2a", 0.4818, 0, 0.8894], ["H", "2a", 0.0243, 0.1215, 0.8985], ["H", "2a", 0.0895, 0.8067, 0.8148], ["H", "2a", 0.119, 0.3916, 0.5251], ["H", "2a", 0.2025, 0.599, 0.6849], ["H", "2a", 0.1851, 0.0498, 0.0881], ["H", "2a", 0.193, 0.8623, 0.2363], ["H", "2a", 0.2248, 0.448, 0.0068], ["H", "2a", 0.2531, 0.8843, 0.5657], ["H", "2a", 0.2401, 0.231, 0.7163], ["H", "2a", 0.3863, 0.9023, 0.9336], ["H", "2a", 0.4477, 0.443, 0.8416], ["H", "2a", 0.4623, 0.2799, 0.335], ["H", "2a", 0.451, 0.5731, 0.504], ["H", "2a", 0.4961, 0.6922, 0.3283], ["O", "2a", 0.1151, 0.5197, 0.247], ["O", "2a", 0.1474, 0.9161, 0.0733], ["O", "2a", 0.2261, 0.283, 0.143], ["O", "2a", 0.4038, 0.9943, 0.7796], ["O", "2a", 0.448, 0.1889, 0.9233]], "relaxed_in": "r²SCAN+rVV10", "starting_structure": "a measured one from the Crystallography Open Database"}, "ground_state": {"method": "r²SCAN+rVV10", "program": "dft", "energy_above_hull_meV_per_atom": 249, "magnetic_order": "none"}, "notes_on_the_results": {"notes": ["Electrons, whose edge lies at the zone-boundary point k = (0, 0, 0.5): 3.15 mₑ along b, 12.5 along a and 180 normal to the ab plane, with a harmonic mean of 7.44. Their density-of-states mass, with all bands and valleys, is 6.37 mₑ. At the edge's own wavevector, the next band lies 0.32 eV higher. Among the states within 0.1 eV of the edge, that vertical distance falls to about 0.12 eV.", "Holes, whose edge lies at the zone-boundary point k = (0.5, 0, −0.5): 5.24 mₑ along a, 14.4 along b and 420 normal to the ab plane, with a harmonic mean of 11.4. Their density-of-states mass, with all bands and valleys, is 9.70 mₑ. At the edge's own wavevector, the next band lies 0.16 eV lower. Among the states within 0.1 eV of the edge, that vertical distance falls to zero.", "HSE06 puts the valence top at zone-boundary point k = (0.5, 0, 0), so the holes' masses may differ from these.", "The remaining notes are on the crystal's structure and ground state.", "Its volume ends 7% smaller than in the measured structure from which it began. The calculation leaves out thermal and zero-point expansion."], "on_the_method": {"known_error": "We have no test on crystals of molecules or on bands as narrow as its electrons' and holes', whose masses depend strongly on the functional, and whose real carriers often hop as small polarons."}}, "run_times": {"this_property": ["r²SCAN+rVV10 single point with band energies, 5 runs (64 atoms, 24 k-points): from 15 s (bands at 33 k-points) to 2.2 min (bands at 320 k-points) on 16 vCPUs, summing to 5.8 min.", "BoltzTraP2, band interpolation and Boltzmann transport (64 atoms, 8 bands, 396 irreducible k-points): 3 s on 4 vCPUs (AMD EPYC).", "Together these used 93 vCPU-minutes."]}}